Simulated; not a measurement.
{"material": "amorphous C₅₈H₃₇Si₅ at 2.459 g/cm³", "nominal_atomic_percent": {"C": 58.0, "H": 37.0, "Si": 5.0}, "how_its_cells_were_made": "Learned potentials (NEPs) cooled 6 melts of about 135 atoms (starting temperature 4000 K) at 8.8 to 35 K/ps, at the stated density. Of several coolings of each, the amorphous one of lowest energy was annealed by the learned potential PET-MAD. The amorphous ones were 6 from NEP89. VASP, in r²SCAN+rVV10 without spin, then relaxed each glass's atoms at 0 K. Springs hindered gas molecules from forming while it was hot. The density is an input. So fast a quench leaves far more dangling bonds than a real film has, and the composition may really crystallise or unmix.", "cell": "Number 1 of 6. One cell's values scatter about the glass's.", "atoms_in_the_cell": {"C": 78, "H": 50, "Si": 7}, "structure": {"method": "A learned potential's quench, last relaxed in r²SCAN+rVV10 by our DFT code.", "cubic_cell_side_angstrom": 9.281, "positions_angstrom": {"C": [[6.78, 6.87, 4.02], [5.96, 8.34, 1.77], [9.05, 2.88, 5.95], [2.23, 2.27, 5.66], [2.28, 6.7, 3.65], [2.49, 0.57, 8.52], [3.55, 2.9, 8.02], [7.82, 2.2, 6.6], [0.78, 8.55, 2.58], [6.68, 0.91, 3.03], [2.84, 5.76, 2.56], [4.13, 5.52, 7.6], [8.43, 5.38, 7.17], [6.98, 5.55, 7.39], [4.75, 5.36, 3.96], [9.09, 2.57, 4.45], [1.78, 3.25, 2.74], [5.35, 6.98, 2.06], [8.85, 4.43, 6.03], [7.45, 8.2, 2.05], [4.87, 0.86, 9.05], [0.59, 3.69, 3.71], [9.2, 2.07, 8.73], [4.41, 7.58, 5.85], [3.28, 4.26, 7.27], [2.67, 6.23, 5.08], [6.48, 0.21, 7.2], [4.04, 7.91, 8.87], [7.14, 5.48, 0.59], [4.04, 1.11, 4.31], [5.27, 6.79, 3.59], [1.1, 2.46, 6.61], [4.69, 9.21, 3.88], [9.22, 7.13, 8.55], [9.19, 0.55, 8.96], [2.94, 1.01, 5.32], [6.08, 0.95, 8.45], [6.79, 2.13, 8.91], [7.8, 0.14, 2.8], [6.3, 5.86, 6.25], [6.52, 2.8, 6.07], [1.13, 2.34, 7.94], [3.8, 4.71, 3.02], [8.71, 3.86, 1.14], [4.19, 2.3, 3.5], [7.89, 4.03, 2.4], [0.8, 7.19, 3.51], [2.03, 0.14, 2.31], [0.34, 1.2, 4.16], [2.35, 2.08, 8.71], [7.93, 2.55, 8.07], [0.29, 5.91, 1.47], [7.68, 0.71, 6.39], [3.8, 0.01, 8.89], [6.36, 5.45, 8.67], [1.1, 7.85, 7.94], [5.0, 5.25, 8.72], [6.61, 6.12, 1.84], [2.78, 3.34, 5.01], [8.63, 5.2, 0.49], [9.03, 6.18, 2.84], [6.68, 4.68, 1.83], [9.18, 2.64, 0.83], [3.99, 5.44, 5.23], [1.24, 9.04, 8.9], [9.2, 5.62, 8.43], [4.7, 7.92, 4.4], [4.84, 6.12, 6.29], [8.13, 4.99, 4.83], [5.45, 0.24, 2.58], [7.61, 6.84, 2.73], [0.31, 7.58, 4.87], [7.11, 5.86, 5.02], [9.1, 0.28, 3.14], [8.75, 4.76, 3.47], [3.13, 3.38, 3.57], [2.95, 7.36, 6.04], [3.63, 4.14, 5.82]], "H": [[0.92, 8.19, 6.92], [8.59, 0.15, 6.61], [1.88, 5.57, 5.45], [4.53, 5.16, 0.43], [2.52, 0.45, 7.44], [7.45, 0.51, 5.34], [8.49, 0.1, 8.29], [7.59, 3.05, 2.73], [3.91, 2.23, 7.24], [3.45, 0.68, 6.23], [5.81, 4.05, 1.72], [5.08, 7.68, 8.65], [8.73, 0.43, 0.66], [0.37, 0.68, 5.12], [2.18, 4.26, 0.31], [2.29, 7.52, 1.17], [7.98, 3.63, 8.13], [6.13, 3.54, 6.76], [7.08, 2.04, 0.68], [8.97, 1.91, 1.62], [6.64, 3.3, 5.12], [4.75, 8.34, 6.52], [0.9, 8.41, 5.23], [2.52, 0.41, 3.23], [8.65, 6.29, 6.63], [5.62, 4.71, 4.11], [1.2, 4.17, 4.46], [8.57, 7.92, 4.88], [2.82, 8.88, 1.79], [5.76, 2.04, 5.92], [2.22, 4.47, 7.37], [0.93, 5.24, 8.35], [8.25, 7.53, 8.23], [7.94, 8.13, 1.07], [5.63, 0.29, 6.53], [6.62, 1.7, 3.76], [0.44, 6.78, 5.58], [6.58, 8.42, 7.41], [5.19, 2.75, 3.55], [2.69, 6.02, 0.02], [8.06, 2.62, 4.15], [2.3, 0.18, 5.04], [6.91, 7.84, 4.51], [5.86, 8.55, 0.73], [0.6, 4.79, 5.9], [2.83, 7.64, 3.58], [2.37, 8.23, 5.86], [4.29, 4.33, 2.13], [4.55, 3.54, 5.82], [1.37, 1.38, 3.92]], "Si": [[2.1, 1.89, 1.46], [1.7, 4.74, 1.62], [5.03, 2.89, 9.17], [2.83, 6.93, 7.86], [4.4, 1.62, 1.67], [0.72, 7.7, 0.89], [3.63, 6.78, 1.18]]}}, "density": {"method": "It's an input.", "g_per_cm3": 2.46}, "pressure": {"method": "The static pressure at that density, in r²SCAN+rVV10 by our DFT code.", "known_error": "It was within 1.5 GPa of VASP's in 19 films. It depends on the quench, and isn't a prediction of a deposited film's stress.", "caution": "Some of these results are doubtful; see the notes after them.", "gpa": 15.9, "notes_on_the_results": {"caution": ["At this density the quenched network is strongly compressed, so the values below aren't those of a film that is free of stress."]}}, "thermal_conductivity": {"method": "Calculated by the harmonic theory of Allen and Feldman, in r²SCAN+rVV10 without spin, by our plane-wave PAW DFT code. That relaxed the cell's atoms again at its volume, to 0.003 eV/Å, and found its force constants by perturbation theory, at 500 eV and the k-point (¼, ¼, ¼). They were interpolated to 4×4×4 wavevectors. The long-ranged forces of the Born charges are left out in this cell, where the filled and empty levels at that k-point, which may be a defect's, lie within 0.5 eV, and the levels there are smeared by 0.05 eV. A mode's diffusivity sums its couplings to the others by the heat flux, and we gave that sum's delta function a Gaussian's standard deviation of 2.5 meV, which is four spacings of the lower half of the modes. The modes have Bose–Einstein statistics, and the structure is frozen at every temperature. Anharmonicity, the long free paths of sound waves, any electrons' heat and a film's interfaces are left out.", "known_error": "It failed its check, and can read far too low. For 17 films of silicon nitride, silicon and carbon at room temperature, it gave a median 0.7 of the measured value, and 0.4 to 1.0 for eight in ten. It told them apart no better than one constant does. Hydrogenated silicon came out at a third of the measured value, and a bulk diamond-like carbon at under a tenth. Three carbon films read 0.8 to 1.5 at room temperature, and 0.4 to 0.9 at 100 K.", "cautions": ["Some of these results are doubtful; see the notes after them."], "at_300_k_w_per_m_k": 1.29, "along_x_y_and_z_at_300_k_w_per_m_k": [1.35, 1.22, 1.3], "by_temperature_w_per_m_k": {"100 K": 0.384, "150 K": 0.663, "200 K": 0.91, "250 K": 1.12, "300 K": 1.29, "400 K": 1.55, "500 K": 1.72, "600 K": 1.83}, "notes_on_the_results": {"cautions": ["In this cell, halving or doubling the Gaussian changes the value at 100 K by 19%."]}}, "run_times": ["r²SCAN+rVV10 relaxation, perturbation theory and Allen–Feldman sums in our DFT code (135 atoms): 475 s on 16 vCPUs (AMD EPYC)."]}